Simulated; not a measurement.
{"film": "amorphous In–Ga–Zn oxide (In:Ga:Zn = 4:1:1)", "defect": "one added H", "method": "Plane-wave PAW DFT in VASP 6.6.1, with the potentials In_d, Ga_d_GW, Zn, O and H, at 450 eV, in a periodic amorphous cell of about 72 metal atoms, made self-consistent at the one k-point (¼, ¼, ¼). Each run begins with a rough one in PBEsol, which in a charged cell gives a BRMIX warning, as it starts from neutral atoms. Every run is a single point at a structure that r²SCAN relaxed in our DFT code, in a cell that a learned potential had quenched. A defect's structure is a minimum from a search about one site. It needn't be the lowest there, nor its charge the stable one. The cell has one defect for about 100 O, and a uniform background cancels any charge. Its O are matched to the perfect film's by the least movement, which also names any vacant site, and a distance from the defect is from the nearest of that site and its H. r²SCAN and LAK are meta-GGAs, and HSE06 is a screened hybrid. A shift is a core electron's binding energy, as XPS sees it, less its element's mean in the perfect cell. An initial-state shift has no hole, and is that of the depth of r²SCAN's 1s level, for the metals too. A shift with the hole comes from the cost in total energy of taking an electron from one atom's O 1s, In 3d, Ga 2p or Zn 2p shell and out of the cell, while the valence electrons relax, without spin, and the atoms and the other core electrons are held. That cost less the 1s level's depth is set against its mean over eight O, or two atoms of that metal, drawn at random from the perfect cell, and the difference is added to the initial-state shift. A defect's cell is aligned with the perfect one on the levels of the half of the atoms that lie furthest from the defect. The atoms described are any hydroxyl's O, the nearest metal to any H on metal and, where electrons are trapped, the nearby metal or pair of metals whose spheres gain most s electrons in r²SCAN. Beside an H, those must also match the metals that hold the electrons in our DFT code. If that leaves no O or no metal, the most changed one is added, which is that within 4 Å whose 1s level the defect moves most, up or down. In, Ga and Zn count as bonded to O within 2.65, 2.35 and 2.5 Å, and to H within 2.45, 2.2 and 2.25, and H to O within 1.3.", "film's_making": "The film is modelled by 7 cubic, periodic and stoichiometric cells of 174 atoms, with no surface and no hydrogen of their own. A learned potential cooled each from a melt, at 10 K/ps from 1,900 to 700 K, at no pressure. 1 more of this film's cells was dropped for beginning to crystallise. r²SCAN relaxed the cells to zero pressure, though a cube keeps a shear stress of about 1 GPa, and aged them: it put a vacancy (neutral, and +2) or a proton at each O, or a hydride beside each metal atom, relaxed, undid that and relaxed again, and kept any form that was over 0.04 eV lower with no O–O or metal–metal bond. A wider search can still find lower ones. A sputtered or ALD film isn't made so, and its structure may differ.", "known_errors": "An initial-state shift can have the wrong sign beside a defect: in our first 450 or so defects, r²SCAN's hole added 0.4 to 1.0 eV at a hydroxyl, and took 0.3 to 1.0 eV from a metal with trapped electrons, 0.2 ± 0.1 from a hydride's metal and 0.1 ± 0.2 from an O beside a vacancy. Beside a charged defect that was alone, with no free carriers, the shifts would be roughly 0.2 eV higher for each positive charge and lower for each negative one, which can be 100% of them, and that isn't added. The few drawn atoms leave the zero of the shifts with a hole unsure by about 0.04 eV, or 8% of a shift of 0.5 eV. In five defects' cells, a cutoff of 600 eV or four k-points moved r²SCAN's shifts by at most 0.01 eV, or 2% of their mean size. Between gases, such shifts were within about 5% of those of PySCF with all electrons, though each metal had only two or three gases. No larger cell was tried, and no second code has repeated a film.", "lab_check": "Against hydroxyls' measured O 1s shifts in eight crystalline hydroxides and oxyhydroxides, r²SCAN's were 14% (0.16 eV) off on average, mostly too small, which passes our bar of 25%. LAK's and HSE06's were 12% off. In amorphous InGaZnO₄, ZnGa₂O₄ and ZnAl₂O₄, seven separations of O 1s from a metal's line, less the same in that metal's own oxide, were 92% (0.23 eV) off in r²SCAN, which misses that bar, though the sources themselves scatter by 0.1 to 0.3 eV. The shifts of metal–metal bonds in GaSe and InSe had the right sign and were 33% too small, but are too few for a test. No shift at a vacancy or a hydride was checked.", "series": "XPS shifts: added H atoms in amorphous In–Ga–Zn oxide (In:Ga:Zn = 4:1:1)", "cell": {"name": "cell 5, site 103", "atoms_with_no_defect": "In48 Ga12 Zn12 O102", "side_Å": 13.17, "film's_density_g/cm³": 6.37}, "charge": "+1", "hydrogen_is": "a hydroxyl", "atoms_within_4_Å_of_the_defect_or_described_below,_by_their_numbers_in_this_cell,_xyz_in_Å": "H 174: 0.00 0.00 0.00; O 161: -0.35 -0.25 0.89; O 112: -0.21 0.50 -1.68; O 111: 2.20 0.78 1.20; Ga 52: 0.96 -0.20 2.47; In 29: -1.31 1.79 1.47; In 23: 0.34 -1.41 -2.40; In 0: -2.08 -1.69 1.09; In 1: -2.32 0.24 -1.92; O 72: 2.11 -1.82 -1.33; O 103: -2.60 1.74 -0.30; In 4: 3.12 -0.85 0.23; O 78: 1.86 -2.02 1.76; O 141: -2.66 0.13 2.12; O 83: -0.12 1.26 3.20; O 92: -0.38 3.41 0.43; Zn 71: 0.19 1.86 -3.00; O 100: -3.38 -1.01 -0.47; O 94: -1.67 -1.33 -3.10; In 12: 2.28 3.13 0.55; O 172: -0.22 -1.34 3.68; O 129: -1.11 -3.41 1.69", "about_this_form": ["A wider search in r²SCAN has since found a lower form at this site and charge.", "The film doesn't go back once this defect is undone, so its changes include a lasting rearrangement."], "atoms": [{"line": "O 1s of atom 161", "is": "a hydroxyl's O", "neighbours_(and_how_many_O_each_metal_has)": "Ga at 2.05 Å (6 O), In at 2.26 Å (5 O), In at 2.34 Å (6 O); H at 0.991 Å", "from_the_defect_Å": 0.99, "in_the_perfect_film": "Ga at 1.94 Å (5 O), In at 2.11 Å (5 O), In at 2.13 Å (5 O)", "moved_from_there_Å": 0.2, "initial-state_shift_in_r²SCAN_eV": 1.12, "of_which_the_change_from_the_perfect_film_eV": 1.22, "shift_with_the_hole_eV": {"r²SCAN": 1.69, "LAK": 1.83, "HSE06": 1.7}}, {"line": "In 3d of atom 0", "is": "the most changed metal within 4 Å", "neighbours": "O at 2.07, 2.14, 2.14, 2.17 and 2.26 Å; nearest metal In at 3.25 Å", "from_the_defect_Å": 2.89, "in_the_perfect_film": "O at 2.09, 2.13, 2.16, 2.16 and 2.18 Å; nearest metal In at 3.19 Å", "moved_from_there_Å": 0.1, "initial-state_shift_in_r²SCAN_eV": 0.67, "of_which_the_change_from_the_perfect_film_eV": 0.47, "shift_with_the_hole_eV": {"r²SCAN": 0.61, "LAK": 0.63, "HSE06": 0.67}}], "other_atoms_within_4_Å": {"columns": "the atom (and its neighbours), its distance from the defect in Å, its initial-state shift in r²SCAN, and the change in that from the perfect film, in eV", "rows": ["O 112 (In2Zn, was In3Zn) 1.77 0.14 -0.48", "O 111 (In3Ga, was In4Ga) 2.62 0.12 -0.34", "Ga 52 (6 O, was 5 O) 2.66 0.45 0.22", "In 29 (6 O, was 5 O) 2.67 0.40 -0.05", "In 23 (5 O) 2.81 0.21 -0.22", "In 1 (5 O) 3.02 0.00 0.14", "O 72 (In2Ga) 3.09 0.24 -0.08", "O 103 (In4, was In3) 3.14 0.48 0.56", "In 4 (6 O) 3.24 0.50 -0.17", "O 78 (In3GaZn, was In3Zn) 3.27 0.12 0.22", "O 141 (In4) 3.40 0.32 0.45", "O 83 (In3Ga, was In2Ga) 3.44 0.44 0.52", "O 92 (In2Zn) 3.46 0.25 0.26", "Zn 71 (4 O) 3.54 -0.11 -0.23", "O 100 (In3Zn) 3.56 0.72 0.31", "O 94 (In2Ga) 3.76 -0.41 -0.18", "In 12 (5 O) 3.91 0.02 0.02", "O 172 (In2GaZn) 3.92 0.32 0.10", "O 129 (In3Zn) 3.96 0.03 0.28"]}, "initial-state_shifts_in_r²SCAN_of_the_cell's_101_O_other_than_a_hydroxyl's": {"mean_change_from_the_perfect_film_of_the_12_within_4_Å_eV": 0.13, "greatest_eV": {"here": 0.85, "at_the_same_sites_in_the_perfect_film": 0.86}, "number_over_+0.8_eV": {"here": 1, "at_the_same_sites_in_the_perfect_film": 1}}, "rough_addition_to_the_shifts_beside_the_defect_if_it_were_alone,_with_no_background_or_free_carriers,_as_a_point_charge_in_the_film's_calculated_static_permittivity_eV": 0.18, "mean_seconds_for_one_hole_on_16_vCPUs,_with_the_last_two_starting_from_r²SCAN's_orbitals": {"the start in PBEsol": 293, "r²SCAN": 514, "LAK": 700, "HSE06": 3327}, "run_times": ["r²SCAN ground state, with core levels and field gradients, in VASP, 2 runs (174 to 175 atoms): 583 to 695 s each on 16 vCPUs (AMD EPYC).", "single points with a core hole in r²SCAN, then LAK, then HSE06, in VASP, 2 runs (175 atoms): 4,176 to 5,495 s each on 16 vCPUs (AMD EPYC, Intel Xeon).", "LAK ground state, with core levels and field gradients, in VASP (175 atoms): 769 s on 16 vCPUs (AMD EPYC).", "HSE06 ground state, with core levels and field gradients, in VASP (175 atoms): 4,402 s on 16 vCPUs (Intel Xeon)."]}